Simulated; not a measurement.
{"formula": "CaY4Pd5", "space_group": "P4/mmm", "property": "orbital make-up of the electronic states", "method": {"name": "r²SCAN, with Löwdin's projections of the states", "program": "our DFT code", "known_error": "In our tests on 61 crystals, our DFT code and VASP agreed within 0.05 eV on a centre and 1 point on a share nine times in ten, but another choice of orbitals often changes a share by 10 to 60% of itself, and typically moves a centre by 0.1 eV, or by 0.3 for an early metal's d and 0.7 for a metal's p."}, "notes": ["Our DFT code projects the states on free atoms' orbitals, made orthogonal by Löwdin's method, and our own script averages over energy, so counts and shares are approximate.", "A shell's centre is the mean energy of the middle 80% of its filled states, over all its element's atoms, and its marks are the means around their 10% and 90% points. Its count includes its share of the bonds, so a formally empty shell has one too.", "Energies are from the Fermi level, and states are counted down to −12 eV, or −17 for Y 4d. A shell may have gaps between its marks, so its centre is a mean and needn't be a level. Weight in a distant band can pull a mark far out, and the centre too.", "Densities of states are of both spins, and are converged to about 5%, except beside narrow peaks and in dips. Those at the Fermi level are averaged over about 0.1 eV, so beside a steep edge they take in its tail.", "The rest of the states lies in shells that aren't named, such as most elements' outer s, or in no orbital, as between the atoms. Most metals' empty p shells aren't projected on, so their neighbours' counts and shares take in part of that weight.", "The empty d shell of Ca is projected on for the shares, and not for the counts.", "The d shells of Ca and Y are wide enough to take in part of the neighbours' states, so their weight in the filled states and at the Fermi level can be too high."], "structure": {"cell": {"a": 3.499, "c": 17.587}, "sites": [["Ca", "1a", 0, 0, 0], ["Y", "2g", 0, 0, 0.201], ["Y", "2g", 0, 0, 0.4006], ["Pd", "1d", 0.5, 0.5, 0.5], ["Pd", "2h", 0.5, 0.5, 0.1107], ["Pd", "2h", 0.5, 0.5, 0.3021]], "relaxed_in": "r²SCAN", "starting_structure": "a calculated one from the Alexandria database"}, "values": {"filled_shells": {"Y 4d": {"electrons_per_atom": 2.0, "centre_eV": -2.48, "lower_mark_eV": -4.2, "upper_mark_eV": -0.3}, "Pd 4d": {"electrons_per_atom": 9.3, "centre_eV": -3.34, "lower_mark_eV": -4.1, "upper_mark_eV": -2.4}}, "states_at_the_fermi_level_per_eV_per_atom": 0.56, "mean_states_per_eV_per_atom_in_ranges_from_the_fermi_level": {"−1.5 to 0 eV": 0.44, "−0.3 to 0 eV": 0.51, "0 to 0.3 eV": 0.58, "0 to 1.5 eV": 0.84}, "shares_at_the_fermi_level_percent": {"Y 4d": 49, "Pd 4d": 14, "Ca 3d": 8, "the rest": 29}, "states_at_the_fermi_level_per_eV_per_atom_of_its_element": {"Ca 3d": 0.44, "Y 4d": 0.7, "Pd 4d": 0.16}}, "ground_state": {"method": "r²SCAN", "program": "our DFT code", "energy_above_hull_meV_per_atom": 17, "magnetic_order": "none"}, "notes_on_the_results": {"notes": ["Within 1.5 eV of the Fermi level the density of states, per eV and atom and averaged over about 0.1 eV, is highest (1.36) at +1.40 eV. Within 1.5 eV of the Fermi level it is lowest (0.29) at −0.85 eV."]}, "run_times": {"this_property": ["Our DFT code, r²SCAN single point with density of states, 2 runs (10 atoms, 300 k-points, 1,444-point k-mesh for the density of states): 16 to 21 s each on 16 vCPUs (AMD EPYC).", "Of these, the runs added for the analysis of the shells (methods run: r²SCAN) used 5.6 vCPU-minutes.", "Of these, the runs added for the analysis of the Fermi level (methods run: r²SCAN) used 4.3 vCPU-minutes.", "A calculation may also rest on runs that weren't added for it."]}}